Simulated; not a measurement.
{"formula": "Ca2Pd3CuSi4", "space_group": "P-4m2", "property": "orbital make-up of the electronic states", "method": {"name": "r²SCAN, with Löwdin's projections of the states", "program": "our DFT code", "known_error": "In our tests on 61 crystals, our DFT code and VASP agreed within 0.05 eV on a centre and 1 point on a share nine times in ten, but another choice of orbitals often changes a share by 10 to 60% of itself, and typically moves a centre by 0.1 eV, or by 0.3 for an early metal's d and 0.7 for a metal's p."}, "notes": ["Our DFT code projects the states on free atoms' orbitals, made orthogonal by Löwdin's method, and our own script averages over energy, so counts and shares are approximate.", "A shell's centre is the mean energy of the middle 80% of its filled states, over all its element's atoms, and its marks are the means around their 10% and 90% points. Its count includes its share of the bonds, so a formally empty shell has one too.", "Energies are from the Fermi level, and states are counted down to −12 eV, or −17 for Si 3p. A shell may have gaps between its marks, so its centre is a mean and needn't be a level. Weight in a distant band can pull a mark far out, and the centre too.", "Densities of states are of both spins, and are converged to about 5%, except beside narrow peaks and in dips. Those at the Fermi level are averaged over about 0.1 eV, so beside a steep edge they take in its tail.", "The rest of the states lies in shells that aren't named, such as most elements' outer s, or in no orbital, as between the atoms. Most metals' empty p shells aren't projected on, so their neighbours' counts and shares take in part of that weight.", "The empty d shell of Ca is projected on for the shares, and not for the counts.", "The d shell of Ca is wide enough to take in part of the neighbours' states, so its weight at the Fermi level can be too high."], "values": {"filled_shells": {"Pd 4d": {"electrons_per_atom": 9.3, "centre_eV": -4.21, "lower_mark_eV": -5.9, "upper_mark_eV": -2.3}, "Cu 3d": {"electrons_per_atom": 9.7, "centre_eV": -3.51, "lower_mark_eV": -4.6, "upper_mark_eV": -2.6}, "Si 3p": {"electrons_per_atom": 3.1, "centre_eV": -3.3, "lower_mark_eV": -6.4, "upper_mark_eV": -0.5}}, "states_at_the_fermi_level_per_eV_per_atom": 0.42, "mean_states_per_eV_per_atom_in_ranges_from_the_fermi_level": {"−1.5 to 0 eV": 0.48, "−0.3 to 0 eV": 0.43, "0 to 0.3 eV": 0.38, "0 to 1.5 eV": 0.33}, "shares_at_the_fermi_level_percent": {"Si 3p": 48, "Ca 3d": 19, "Pd 4d": 16, "Cu 3d": 4, "the rest": 14}, "states_at_the_fermi_level_per_eV_per_atom_of_its_element": {"Ca 3d": 0.39, "Pd 4d": 0.22, "Cu 3d": 0.16, "Si 3p": 0.5}}, "structure": {"cell": {"a": 4.14, "c": 10.016}, "sites": [["Ca", "2g", 0, 0.5, 0.2483], ["Pd", "1a", 0, 0, 0], ["Pd", "2g", 0, 0.5, 0.6292], ["Cu", "1b", 0.5, 0.5, 0], ["Si", "1c", 0.5, 0.5, 0.5], ["Si", "1d", 0, 0, 0.5], ["Si", "2g", 0, 0.5, 0.8736]], "relaxed_in": "r²SCAN", "starting_structure": "a calculated one from the Alexandria database"}, "ground_state": {"method": "r²SCAN", "program": "our DFT code", "energy_above_hull_meV_per_atom": 62, "magnetic_order": "none"}, "notes_on_the_results": {"notes": ["Within 1.5 eV of the Fermi level the density of states, per eV and atom and averaged over about 0.1 eV, is highest (0.52) at −1.00 eV. Within 1.5 eV of the Fermi level it is lowest (0.24) at +1.45 eV."]}, "run_times": {"this_property": ["Our DFT code, r²SCAN single point with density of states, 2 runs (10 atoms, 324 k-points, 1,792-point k-mesh for the density of states): 25 to 27 s each on 16 vCPUs (AMD EPYC).", "Of these, the runs added for the analysis of the shells (methods run: r²SCAN) used 7.2 vCPU-minutes.", "Of these, the runs added for the analysis of the Fermi level (methods run: r²SCAN) used 6.7 vCPU-minutes.", "A calculation may also rest on runs that weren't added for it."]}}